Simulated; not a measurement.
{"formula": "BaAlSbSe4", "space_group": "P2_1/m", "property": "relaxed structure and formation energy", "method": {"name": "r²SCAN+rVV10", "program": "dft"}, "notes": ["A learned potential took the relaxation's first steps, and DFT finished it. No distortion of lower symmetry was looked for, except any that an order of spins or orbitals brings, so the crystal may be unstable against one.", "The values with spin–orbit coupling rest on a further run, with no atom moved. All the others leave it out.", "The hull is built from a list of measured and predicted phases of these elements, in the same method. Most of those were relaxed by a learned potential and then loosely by DFT, which in a few left the potential's cell as it was.", "A label such as Se1 counts that element's sites, in the structure's order.", "The formation energy is relative to bcc Ba, fcc Al, rhombohedral Sb and trigonal Se.", "Our list of phases has no other structure of this formula, so none was compared.", "The gap in r²SCAN+rVV10 is typically 20 to 30% too narrow, by our tests."], "values": {"formation_energy_eV_per_atom": -1.134, "energy_above_hull_meV_per_atom": 97, "cohesive_energy_eV_per_atom": 3.93, "band_gap_eV": 1.93, "gap_is_direct": false, "least_direct_gap_eV": 1.97, "density_g_per_cm3": 4.84, "volume_Å3_per_atom": 29.49, "magnetic_order": "none", "formation_energy_with_spin_orbit_eV_per_atom": -1.13, "band_gap_with_spin_orbit_eV": 1.86, "least_direct_gap_with_spin_orbit_eV": 1.89, "dimensions_of_bonding": 3, "is_polar": false, "nearest_neighbours_Å": {"Al–Se": 2.31, "Sb–Se": 2.63, "Ba–Se": 3.19}, "neighbours": {"Ba": "8 Se at 3.19 to 3.65 Å [1 more Se at 4.31 Å]", "Al": "4 Se (1 at 2.31 and 3 at 2.39 Å) [AlSe₄ tetrahedron, angles 99 to 122°]", "Sb": "3 Se at 2.63 Å [distorted SbSe₃ trigonal pyramid]", "Se1": "1 Al at 2.31 Å and 3 Ba (1 at 3.19 and 2 at 3.65 Å)", "Se2": "1 Al at 2.39 Å, 1 Sb at 2.63 Å (Al–Se–Sb 90°) and 1 Ba at 3.23 Å", "Se3": "1 Al at 2.39 Å, 1 Sb at 2.63 Å (Al–Se–Sb 101°) and 2 Ba at 3.43 and 3.44 Å"}, "shortest_distances_of_other_pairs_Å": {"Al–Sb": 3.57, "Ba–Al": 3.98, "Ba–Sb": 3.99}, "lowest_mixture_of_other_formulas": [{"formula": "BaAl2Se4", "space_group": "Cccm", "share_of_atoms": 0.5, "formation_energy_eV_per_atom": -1.517, "structure_is_from": "the Materials Project"}, {"formula": "BaSb2Se4", "space_group": "P2_1/c", "share_of_atoms": 0.5, "formation_energy_eV_per_atom": -0.944, "structure_is_from": "the Materials Project"}], "energy_above_that_mixture_meV_per_atom": 97}, "structure": {"cell": {"a": 6.929, "b": 7.043, "c": 8.891, "beta": 107.9}, "sites": [["Ba", "2e", 0.2433, 0.25, 0.4501], ["Al", "2e", 0.7471, 0.25, 0.817], ["Sb", "2e", 0.281, 0.25, 0.011], ["Se", "2e", 0.8963, 0.25, 0.6174], ["Se", "2e", 0.9446, 0.25, 0.09], ["Se", "4f", 0.4884, 0.0078, 0.2257]], "relaxed_in": "r²SCAN+rVV10", "before_relaxation": {"source": "a calculated one from the Alexandria database", "space_group": "P2_1/m", "cell": {"a": 7.36, "b": 7.126, "c": 8.898, "beta": 107.98}, "sites": [["Ba", "2e", 0.2372, 0.25, 0.453], ["Al", "2e", 0.7587, 0.25, 0.8155], ["Sb", "2e", 0.2703, 0.25, 0.0084], ["Se", "2e", 0.9107, 0.25, 0.6211], ["Se", "2e", 0.9532, 0.25, 0.0894], ["Se", "4f", 0.4665, 0.0057, 0.2257]]}}, "notes_on_the_results": {"notes": ["Through its 8 Se, Ba shares a face with 1 Sb, edges with 4 Ba and 3 Al, and corners with 2 Ba, 2 Al and 2 Sb. Through its 4 Se, Al shares edges with 3 Ba, and corners with 2 Ba and 3 Sb. Through its 3 Se, Sb shares a face with 1 Ba, and corners with 2 Ba and 3 Al.", "No moments survive from a start with parallel spins.", "The band gap is indirect, from Γ to a point near k = (0, 0.33, 0.5). The least direct gap lies at Γ. Here k is in the reciprocal axes of the conventional cell."], "on_the_method": {"known_error": "On compounds with a large volume per atom in our tests, it missed measured formation enthalpies by 0.06 eV per atom and volumes by 1.7% on average. Its competing phases and elements may have used any of our builds. Put on one zero, their energies agreed within 0.13 meV per atom in nine of ten, but about one magnetic run in fifty ended in another state."}}, "run_times": {"relaxation_and_ground_state": ["The learned potential PET-MAD, first guess at the structure, which DFT may not use (14 atoms): 12 s on 4 vCPUs (AMD EPYC).", "r²SCAN+rVV10 single point, 2 runs (14 atoms): 12 s (16 k-points) and 24 s (24 k-points, spin-polarised) on 4 vCPUs (AMD EPYC).", "r²SCAN+rVV10 single point (14 atoms, 96 k-points): 8 s on 16 vCPUs (AMD EPYC).", "r²SCAN+rVV10 relaxation (14 atoms, 24 k-points, 10 steps): 14 s on 16 vCPUs (AMD EPYC).", "r²SCAN+rVV10 single point with band energies, 2 runs (14 atoms, 24 k-points): 9 s (bands at 29 k-points) and 11 s (bands at 76 k-points) on 16 vCPUs (AMD EPYC).", "r²SCAN+rVV10+SOC single point with band energies (14 atoms, 16 k-points, bands at 14 k-points): 16 s on 16 vCPUs (AMD EPYC).", "Together these used 19 vCPU-minutes."]}}